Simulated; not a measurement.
{"property": "XPS core-level shifts at a defect", "host": "4H-SiC", "formula": "SiC", "space_group": "P6_3mc", "defect": "Ti on a site of Si next to an interstitial F", "symbol": "Ti_Si–F_i(-1)", "charge": -1, "series": ["Core-level shifts of Ti in 4H-SiC", "Core-level shifts of F in 4H-SiC", "Core-level shifts of the host's atoms around a guest on a site of Si next to an interstitial F in 4H-SiC"], "method": "Every value is calculated by DFT, and not measured, in the plane-wave PAW program VASP 6.6.1. The cell has 160 sites, on a lattice from r²SCAN in our DFT code, with one mean-value k-point, a cutoff of 410 eV and the PAW files C, F, Si_GW and Ti_sv. The start is the lowest state of this charge in an earlier search of many sites, shapes and spins, in r²SCAN and HSE06. Its relaxation is in the meta-GGA r²SCAN, as a closed shell. That state's bonds, charges and core levels are used to choose at most three atoms, within 5.5 Å of the defect. On that structure, r²SCAN, the screened hybrid HSE06 and the GGA PBEsol give each one's binding energy as the difference of two total energies (ΔSCF), without and with a whole core hole. Its electron leaves the cell, the valence electrons relax, and the atoms and the other core electrons are held. The hole has no spin, and there is no spin–orbit coupling. Such an energy holds a constant of the PAW file, so only its shift is given, from a reference in the same supercell. Our own code aligns each cell with the perfect one by its far atoms' core levels, and takes out the potential of a charged defect's images, as Kumagai and Oba's point charges (Phys. Rev. B 89, 195205) in the crystal's calculated static permittivity. Bader charges are from critic2, with the smooth valence density summed in the whole density's basins, so they can differ from all-electron ones. The warm-ups start from neutral atoms' density, which in a charged cell draws a harmless warning from VASP's mixer (BRMIX).", "definitions": "A positive shift is to a higher binding energy. It's that between two peaks of one sample, with one Fermi level, in the limit of few defects. A defect that moves the Fermi level also moves all the peaks together, which isn't counted. A charged defect's own potential is counted, with no screening by free carriers or by a nearby defect of the other sign. The initial-state part is from the Kohn–Sham core level in the ground state, and the screening part is the rest, which is negative where the electrons screen the hole better than at the reference. The final state is the one that an SCF with a closed shell reached, and there are no satellites, widths or intensities. Few atoms lie beside a dilute defect, so a shift doesn't show that its peak could be seen. A small v is a vacancy.", "lab_check": "This method missed its lab check, whose mark was a mean miss of 25%. On 36 shifts of a host's atom with one or two known bonds changed, r²SCAN's mean miss was 0.63 eV, or 56% of the measured shifts' mean size (59% in HSE06 and 52% in PBEsol). Of the 34 that were measured at 0.3 eV or more, it gave 33 the right sign and 1 almost no shift, but it gave the smaller shift of Si–H in silicon the wrong sign. All are lines of O, C, Si, Ge or As, so no metal's line was checked, and none was measured at a lone defect in a bulk crystal. They are of the same bond at a surface, at an interface or in a film, where its strain, screening and charge differ. Our shift was too large in 13 of the 14 where our defect was charged (mostly O–H), and too small in 15 of the 22 where it was neutral. On 6 shifts between two forms of a guest, mostly in heavily doped or implanted samples, r²SCAN's mean miss was 2.55 eV (89%), with every sign right. Most of that miss is from two shifts in SiO₂ between forms of opposite charge, which it made about 2.5 times too large.", "known_error": "In our tests in r²SCAN, a cell about twice as large moved 35 shifts at 16 charged defects by a mean 0.02 eV (1.5% of their mean size) and at most 0.08, and 12 shifts at 6 neutral ones by a mean 0.04 eV (6%) and at most 0.15, at a deep defect in silicon. A cutoff of 600 eV with harder PAW files for the light elements moved 20 shifts by a mean 0.01 eV (0.7%). Like atoms' core levels in the perfect cells differ by up to 0.04 eV, and mostly by under 0.01, so a shift of under 0.1 eV means little. Searching 61 defects again, with three times the random moves, found a lower state at 7 of their 183 stable charges (4%).", "lines": [{"line": "Ti 2p", "atom": "Ti1", "which": "the defect's own Ti", "neighbours_in_r²SCAN": "1 F at 1.92 Å and 4 C at 2.02 to 2.06 Å", "Bader_charge_in_r²SCAN_e": 1.81, "against": "the line of Ti_Si(0) in the same crystal", "shift_eV": {"r²SCAN": -0.4, "HSE06": -0.4, "PBEsol": -0.36}, "agreement_between_methods": "The three methods agree on the sign. They span 0.04 eV, or 10% of their mean size.", "parts_in_r²SCAN_eV": {"initial_state": -0.38, "screening": -0.02}, "alignment_and_images_included_in_r²SCAN_eV": -0.29, "reference_sites_in_r²SCAN": [{"neighbours": "4 C at 2.00 to 2.02 Å", "Bader_charge_e": 1.77}]}, {"line": "F 1s", "atom": "F2", "which": "the defect's own F", "neighbours_in_r²SCAN": "2 Si at 1.88 Å, 1 Ti at 1.92 Å and 6 C at 2.26 to 2.34 Å", "Bader_charge_in_r²SCAN_e": -0.9, "against": "the line of F_C(+1) in the same crystal", "shift_eV": {"r²SCAN": -2.77, "HSE06": -2.75, "PBEsol": -2.57}, "agreement_between_methods": "The three methods agree on the sign. They span 0.20 eV, or 7% of their mean size.", "parts_in_r²SCAN_eV": {"initial_state": -2.75, "screening": -0.02}, "alignment_and_images_included_in_r²SCAN_eV": -0.6, "reference_sites_in_r²SCAN": [{"neighbours": "2 Si at 1.79 to 1.80 Å", "Bader_charge_e": -0.99}]}, {"line": "C 1s", "atom": "C6", "which": "the C whose bonds the defect changes most, or one of several such, which is on or near a site of its own, 2.1 Å from the nearest part of the defect", "neighbours_in_r²SCAN": "3 Si at 1.83 to 1.89 Å, 1 Ti at 2.06 Å and 1 F at 2.33 Å", "Bader_charge_in_r²SCAN_e": -2.46, "against": "the line of C on the same kind of site in the perfect crystal", "shift_eV": {"r²SCAN": -0.98, "HSE06": -0.96, "PBEsol": -0.91}, "shift_from_the_mean_line_of_all_its_sites_eV": {"r²SCAN": -1.0, "HSE06": -0.99, "PBEsol": -0.94}, "agreement_between_methods": "The three methods agree on the sign. They span 0.07 eV, or 7% of their mean size.", "parts_in_r²SCAN_eV": {"initial_state": -0.78, "screening": -0.2}, "alignment_and_images_included_in_r²SCAN_eV": -0.26, "reference_sites_in_r²SCAN": [{"is_this_atom's": true, "share": 0.5, "neighbours": "4 Si at 1.88 to 1.90 Å", "Bader_charge_e": -2.73, "shift_from_the_mean_eV": -0.03}, {"share": 0.5, "neighbours": "4 Si at 1.89 Å", "Bader_charge_e": -2.73, "shift_from_the_mean_eV": 0.03}]}], "structure_in_r²SCAN": {"shape": "One Ti lies on a 4-fold site of Si, with 1 F at 1.92 Å and 4 C at 2.02 to 2.06 Å. One F lies between the sites, with 2 Si at 1.88 Å, 1 Ti at 1.92 Å and 6 C at 2.26 to 2.34 Å. Those two atoms are 1.92 Å apart. The site of Si that holds Ti is of kind 2 of 2, which has 4 C at 1.89 to 1.90 Å in the perfect crystal.", "largest_force_eV_per_Å": 0.03, "triplet_above_the_closed_shell_at_this_structure_and_k_point_eV": 2.73, "nearest_and_most_shifted_atoms": {"columns": "atom, x, y and z (Å from the defect's middle), Bader charge (e), and initial-state shift (eV; C 1s, F 1s, Si 2p and Ti 2p) from its own site in the perfect crystal, or for one of the defect's own atoms from its reference", "rows": ["Ti1 0.781 0.451 -0.324 +1.81 -0.38", "F2 -0.781 -0.451 0.324 -0.90 -2.75", "Si3 -0.777 -2.220 -0.307 +2.76 -0.22", "Si4 -2.311 0.435 -0.309 +2.76 -0.21", "C5 2.439 1.406 -0.985 -2.60 -0.93", "C6 0.821 0.473 1.734 -2.46 -0.78", "C7 -0.873 1.458 -1.028 -2.48 -1.05", "C8 0.826 -1.487 -1.026 -2.49 -1.05", "C9 -2.374 0.479 1.635 -2.66 -0.51", "C10 -0.771 -2.295 1.637 -2.66 -0.52", "C11 -2.384 -1.378 -1.004 -2.69 -0.77", "Si12 -2.315 -1.338 2.221 +2.71 -0.31", "Si13 -0.781 1.341 2.239 +2.71 -0.32", "Si14 0.772 -1.347 2.240 +2.71 -0.33", "Si15 2.331 1.344 -2.837 +2.74 -0.31", "Si16 2.330 3.125 -0.311 +2.73 -0.33", "Si17 -3.875 1.348 2.237 +2.75 -0.52", "Si18 -0.769 -4.031 2.237 +2.75 -0.52"]}, "references": {"F_C(+1)": "One F lies 0.86 Å from a 4-fold site of C, with 2 Si at 1.79 to 1.80 Å. The site of C that holds F is of kind 2 of 2, which has 4 Si at 1.89 Å in the perfect crystal.", "Ti_Si(0)": "One Ti lies on a 4-fold site of Si, with 4 C at 2.00 to 2.02 Å. The site of Si that holds Ti is of kind 1 of 2, which has 4 C at 1.88 to 1.89 Å in the perfect crystal."}, "primitive_cell_Å": ["3.0779 0.0000 0.0000", "-1.5390 2.6655 0.0000", "0.0000 0.0000 10.0772"], "supercell_matrix": [[0, 4, 0], [2, -1, -1], [-5, -2, 0]], "nearest_image_Å": 12.3}, "run_times": ["r²SCAN relaxation in VASP, with core levels and a triplet's single point, 3 runs (160 to 161 atoms): 411 to 1,445 s each on 16 vCPUs (AMD EPYC, Intel Xeon).", "r²SCAN relaxation of the perfect cell in VASP, with core levels and Bader charges (160 atoms): 369 s on 16 vCPUs (AMD EPYC).", "r²SCAN single point in VASP, and its Bader charges in critic2, 4 runs (160 to 161 atoms): 179 to 319 s each on 16 vCPUs (AMD EPYC, Intel Xeon).", "r²SCAN single points without a core hole and with each, in VASP, from a semilocal warm-up, 4 runs (160 to 161 atoms): 423 to 1,614 s each on 16 vCPUs (AMD EPYC, Intel Xeon).", "HSE06 single point without a core hole, in VASP, from a semilocal warm-up, 4 runs (160 to 161 atoms): 336 to 768 s each on 16 vCPUs (AMD EPYC, Intel Xeon).", "HSE06 single point with a core hole, in VASP, from a semilocal warm-up, 7 runs (160 to 161 atoms): 606 to 1,396 s each on 16 vCPUs (AMD EPYC, Intel Xeon).", "PBEsol single points without a core hole and with each, in VASP, from a semilocal warm-up, 4 runs (160 to 161 atoms): 192 to 548 s each on 16 vCPUs (AMD EPYC, Intel Xeon).", "PBEsol single point without a core hole, in VASP, from a semilocal warm-up (160 atoms): 72 s on 16 vCPUs (AMD EPYC)."]}